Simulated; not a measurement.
{"property": "binding energies and charge levels of a defect pair", "host": "bulk 2H-MoS₂", "formula": "MoS2", "space_group": "P6_3/mmc", "defect": "O on a site of S next to a vacancy of Mo", "symbol": "O_S–v_Mo", "method": "The defects' values and the gaps are calculated by DFT, and not measured. The main ones are the hybrid HSE06's, with r²SCAN's beside them where those were obtained. The program is the DFT code, a plane-wave PAW code, at 420 eV, with one mean-value k-point in each supercell. In every functional the cell is held at the measured lattice, and the host's sites and the distances between them are r²SCAN's. At each charge r²SCAN relaxed many starts in the small cell (sites, bonds made or broken, spins and random moves), and the best of those in the main cell. HSE06 then relaxed the best few at the charges that might be stable, with further starts where a carrier might settle on one atom. Charged cells have Kumagai and Oba's correction (Phys. Rev. B 89, 195205), by our own code, with the static permittivity. Band edges are the perfect crystal's in the same functional, a hybrid's from a coarse mesh plus r²SCAN's change to a fine one, and they aren't shifted to the measured gap. As a check of the size, r²SCAN's lowest structures were relaxed again in the large cell. There is no spin–orbit coupling, dispersion term or vibrational energy. Each run's spin is collinear and fixed. Open shells with no net spin were tried only on dangling bonds in a covalent crystal, or where some moments had turned over by themselves. Holes on separate anions were mostly tried only with parallel spins, so their net spin is undecided.", "known_error": "Against 60 measured levels of pairs, most of them in Si and none a deep one in an oxide, this method's HSE06 missed by 0.09 eV on average and by at most 0.42, so close levels or spins may be in the wrong order, and 14 of the 60 came out metastable or at or beyond a band's edge. Against 18 measured binding energies HSE06 missed by 0.21 eV on average and by at most 0.74, nearly always binding too strongly. Other functionals' values weren't checked against measurements. Levels in wide-gap oxides and nitrides are probably less sure, since they move with the share of exact exchange. The large cell moved about 95% of r²SCAN's levels and bindings by 0.09 eV or less, though it tends to move a layered host's further. Searching 61 defects again, with three times the random moves, found a lower state in HSE06 for 5 of them, by 0.2 to 0.5 eV, and at 7 of 183 stable charges.", "definitions": "The two parts are nearest neighbours of their kinds of site, and an interstitial lies beside its partner or on an atom beside it. A binding energy is the separate parts' energy less the pair's, so it's positive where they attract. At a fixed charge the parts share it in the cheapest way that their counted states allow, which may leave a hole (h⁺) or an electron (e⁻) to the crystal. At a given Fermi level each has its own stable charge, and electrons come and go at that level. A neutral defect is the lowest of its neutral state and its charged ones with their carriers given to the crystal, at the band's edge or self-trapped. Each charge has the lowest sites, shape and spin that were found for it, so a level may join states on unlike sites. Levels are thermodynamic. Stable charges, structures and unlabelled values are HSE06's. A level at or just beyond an edge is of a localised state, and may lie inside the real gap, above all where HSE06's is too narrow. Another functional's values are for the same charges, from its own valence band, and may lie outside its own gap. They're left out where no such state was obtained in it, or its lowest isn't counted. A state isn't counted if a carrier has over 30% of its weight spread on the far half of the atoms, so shallow, hydrogen-like levels are missing, and such a donor or acceptor shows as charged across the gap. Nor is one in which the host breaks down at an extreme charge, by joining its anions with more holes than the parts bring or by further atoms leaving their sites, though most that have a milder charge's shape do count, as do most pairs with v_O at +2. Such states weren't searched in full. A state's energy is its cell's less the perfect cell's, with its electrons exchanged at the valence band's top and no reservoir for its atoms. Its nearest atoms are in Å from its middle. An atom's moment is the spin in its share of the cell, which can be a neighbour's dangling bond's. A small v is a vacancy.", "notes_with_values_in_HSE06_unless_they_name_another_method": ["Some of these results are doubtful; see the notes after them."], "band_gap_eV": {"HSE06": 1.44, "r2SCAN": 1.0}, "binding_energies": {"at_fixed_charge": [{"reaction": "O_S(0) + v_Mo(0) → O_S–v_Mo(0)", "binding_eV": {"HSE06": 0.49, "r2SCAN": 0.29, "r2SCAN_in_the_large_cell": 0.28}}, {"reaction": "O_S(0) + v_Mo(-1) → O_S–v_Mo(-1)", "binding_eV": {"HSE06": 0.49, "r2SCAN": 0.37, "r2SCAN_in_the_large_cell": 0.36}}, {"reaction": "O_S(0) + v_Mo(-2) → O_S–v_Mo(-2)", "binding_eV": {"HSE06": 0.54, "r2SCAN": 0.36, "r2SCAN_in_the_large_cell": 0.36}}], "by_fermi_level_in_HSE06": [{"fermi_level": "the valence band's top", "reaction": "O_S(0) + v_Mo(0) → O_S–v_Mo(0)", "binding_eV": {"HSE06": 0.49}}, {"fermi_level": "mid-gap", "reaction": "O_S(0) + v_Mo(-1) → O_S–v_Mo(-1)", "binding_eV": {"HSE06": 0.49}}, {"fermi_level": "the conduction band's bottom", "reaction": "O_S(0) + v_Mo(-3) → O_S–v_Mo(-2) + e⁻", "binding_eV": {"HSE06": 0.52}}], "between_neutral_defects_in_HSE06": {"binding_eV": {"HSE06": 0.49}, "with_their_carriers_in_the_crystal": []}, "further_apart_in_r2SCAN": {"charge": 0, "about": "Some pairings beyond nearest neighbours, on the nearest pair's kinds of site, each relaxed once at its spin, with no search. A negative energy means that it's bound more strongly.", "pairings": [{"sites_apart_Å": 3.98, "energy_above_the_nearest_pair_eV": {"r2SCAN": 0.33}}, {"sites_apart_Å": 4.61, "energy_above_the_nearest_pair_eV": {"r2SCAN": 0.29}}, {"sites_apart_Å": 5.08, "energy_above_the_nearest_pair_eV": {"r2SCAN": 0.09}}, {"sites_apart_Å": 5.08, "energy_above_the_nearest_pair_eV": {"r2SCAN": 0.1}}, {"sites_apart_Å": 5.08, "energy_above_the_nearest_pair_eV": {"r2SCAN": 0.12}}, {"sites_apart_Å": 5.08, "energy_above_the_nearest_pair_eV": {"r2SCAN": 0.14}}]}}, "stable_charges_in_HSE06": [0, -1, -2], "charge_transition_levels": [{"transition": "(0/-1)", "above_valence_band_eV": {"HSE06": 0.19, "r2SCAN": -0.03, "r2SCAN_in_the_large_cell": -0.03}, "below_conduction_band_in_HSE06_eV": 1.24}, {"transition": "(-1/-2)", "above_valence_band_eV": {"HSE06": 0.77, "r2SCAN": 0.49, "r2SCAN_in_the_large_cell": 0.44}, "below_conduction_band_in_HSE06_eV": 0.67}], "levels_at_or_just_beyond_an_edge_in_HSE06": [{"transition": "(-2/-3)", "above_valence_band_eV": {"HSE06": 1.44, "r2SCAN": 0.98, "r2SCAN_in_the_large_cell": 0.87}, "below_conduction_band_in_HSE06_eV": -0.01}], "parts_alone": {"O_S": {"stable_charges_in_HSE06": [0], "charge_transition_levels": []}, "v_Mo": {"stable_charges_in_HSE06": [0, -1, -2, -3], "charge_transition_levels": [{"transition": "(0/-1)", "above_valence_band_eV": {"HSE06": 0.2, "r2SCAN": 0.05, "r2SCAN_in_the_large_cell": 0.05}, "below_conduction_band_in_HSE06_eV": 1.24}, {"transition": "(-1/-2)", "above_valence_band_eV": {"HSE06": 0.82, "r2SCAN": 0.49, "r2SCAN_in_the_large_cell": 0.44}, "below_conduction_band_in_HSE06_eV": 0.62}, {"transition": "(-2/-3)", "above_valence_band_eV": {"HSE06": 1.42, "r2SCAN": 1.02, "r2SCAN_in_the_large_cell": 0.94}, "below_conduction_band_in_HSE06_eV": 0.02}]}}, "states": [{"method": "HSE06", "charge": 0, "stable_for_fermi_levels_eV": [0.0, 0.19], "net_spin_μB": 2, "structure": "One O lies 0.60 Å from a 3-fold site of S, with 2 Mo at 1.91 to 1.97 Å. A 6-fold site of Mo is empty, 2.38 Å from the O. Of the host's other atoms, these have drawn together: S–S from 3.11 to 2.05 Å. Its largest moments, in μB, are 0.59 on Mo, 0.57 on Mo, 0.28 on Mo and 0.27 on Mo.", "energy_eV": {"HSE06": 5302.215}, "of_which_Kumagai_Oba_correction_eV": 0, "nearest_atoms": ["O 0.92 -0.54 -0.52", "S -2.10 -0.16 -0.44", "S -2.20 -0.19 1.61", "Mo 2.21 0.37 0.54", "Mo 0.78 -2.18 0.57", "S -0.96 2.54 2.05", "S -0.94 2.54 -1.05", "S 0.83 -0.50 2.22", "S 3.83 -0.41 -1.01", "S 2.29 -3.13 -1.01", "S 2.13 2.27 -1.00", "S -0.85 -3.05 -1.00", "Mo 0.58 3.36 0.49", "Mo -2.51 -2.30 0.53", "Mo -4.18 0.58 0.51", "Mo -2.53 3.39 0.51"], "next_state_found": {"method": "HSE06", "higher_by_eV": {"HSE06": 0.0}, "net_spin_μB": 0, "structure": "One O lies 0.60 Å from a 3-fold site of S, with 2 Mo at 1.91 to 1.97 Å. A 6-fold site of Mo is empty, 2.38 Å from the O. Of the host's other atoms, these have drawn together: S–S from 3.11 to 2.05 Å. Its largest moments, in μB, are -0.57 on Mo, 0.57 on Mo, 0.28 on Mo and -0.27 on Mo. With opposed moments it may be a broken-symmetry stand-in, in which case the true spin state and the gaps to other spins may differ."}}, {"method": "HSE06", "charge": -1, "stable_for_fermi_levels_eV": [0.19, 0.77], "net_spin_μB": 1, "structure": "One O lies 0.61 Å from a 3-fold site of S, with 2 Mo at 1.92 to 1.96 Å. A 6-fold site of Mo is empty, 2.37 Å from the O. Of the host's other atoms, these have drawn together: S–S from 3.11 to 2.03 Å. Its largest moments, in μB, are 0.62 on Mo, 0.29 on Mo, 0.18 on Mo, -0.14 on Mo and -0.12 on Mo.", "energy_eV": {"HSE06": 5302.41}, "of_which_Kumagai_Oba_correction_eV": 0.393, "nearest_atoms": ["O 0.92 -0.55 -0.51", "S -2.08 -0.16 -0.46", "S -2.16 -0.17 1.57", "Mo 2.21 0.39 0.54", "Mo 0.80 -2.17 0.58", "S -0.96 2.50 2.01", "S -0.95 2.50 -1.03", "S 0.84 -0.51 2.22", "S 3.83 -0.40 -1.02", "S 2.30 -3.12 -1.01", "S -0.84 -3.05 -1.00", "S 2.14 2.27 -1.00", "Mo 0.58 3.35 0.49", "Mo -4.15 0.62 0.50", "Mo -2.51 -2.29 0.52", "Mo -2.55 3.37 0.50"], "next_state_found": {"method": "HSE06", "higher_by_eV": {"HSE06": 0.22}, "net_spin_μB": 3, "structure": "One O lies 0.59 Å from a 3-fold site of S, with 2 Mo at 1.92 to 1.96 Å. A 6-fold site of Mo is empty, 2.36 Å from the O. Of the host's other atoms, these have drawn together: S–S from 3.11 to 2.05 Å. Its largest moments, in μB, are 0.73 on Mo, 0.73 on Mo, 0.41 on Mo, 0.36 on Mo, 0.23 on Mo and 0.23 on Mo."}}, {"method": "HSE06", "charge": -2, "stable_for_fermi_levels_eV": [0.77, 1.44], "net_spin_μB": 0, "structure": "One O lies 0.61 Å from a 3-fold site of S, with 2 Mo at 1.89 to 2.00 Å. A 6-fold site of Mo is empty, 2.33 Å from the O. Of the host's other atoms, these have drawn together: S–S from 3.11 to 2.02 Å.", "energy_eV": {"HSE06": 5303.181}, "of_which_Kumagai_Oba_correction_eV": 1.065, "nearest_atoms": ["O 0.90 -0.54 -0.50", "S -2.05 -0.15 -0.48", "S -2.11 -0.15 1.55", "Mo 2.21 0.34 0.53", "Mo 0.76 -2.23 0.56", "S -0.95 2.52 2.01", "S -0.94 2.51 -1.04", "S 0.83 -0.51 2.20", "S 2.31 -3.13 -1.02", "S 3.85 -0.42 -1.03", "S 2.13 2.25 -1.00", "S -0.82 -3.08 -1.04", "Mo 0.57 3.36 0.48", "Mo -4.11 0.63 0.49", "Mo -2.42 -2.29 0.51", "Mo -2.56 3.37 0.48"], "next_state_found": {"method": "HSE06", "higher_by_eV": {"HSE06": 0.19}, "net_spin_μB": 2, "structure": "One O lies 0.58 Å from a 3-fold site of S, with 2 Mo at 1.93 Å. A 6-fold site of Mo is empty, 2.37 Å from the O. Its largest moments, in μB, are 0.33 on Mo, 0.33 on Mo, 0.30 on Mo, 0.30 on Mo, 0.27 on Mo and 0.27 on Mo."}}, {"method": "HSE06", "charge": -3, "stable_for_fermi_levels_eV": null, "net_spin_μB": 1, "structure": "One O lies 0.62 Å from a 3-fold site of S, with 2 Mo at 1.92 to 1.93 Å. A 6-fold site of Mo is empty, 2.34 Å from the O. Its largest moments, in μB, are 0.41 on Mo, 0.37 on Mo, 0.12 on Mo and -0.10 on Mo.", "energy_eV": {"HSE06": 5304.623}, "of_which_Kumagai_Oba_correction_eV": 2.043}, {"method": "HSE06", "charge": -4, "stable_for_fermi_levels_eV": null, "net_spin_μB": 0, "structure": "One O lies 0.62 Å from a 3-fold site of S, with 2 Mo at 1.93 Å. A 6-fold site of Mo is empty, 2.29 Å from the O.", "energy_eV": {"HSE06": 5306.518}, "of_which_Kumagai_Oba_correction_eV": 3.254}], "search": {"charges_tried": [-4, -3, -2, -1, 0, 1, 2], "r2SCAN_relaxations_in_the_small_cell": 319, "r2SCAN_relaxations_in_the_main_cell": 36, "HSE06_relaxations": 21}, "host_crystal": {"lattice": "measured (Physical Review B 65, 0921051, 2002), with the atoms relaxed in r²SCAN", "primitive_cell_Å": ["3.1690 0.0000 0.0000", "-1.5845 2.7444 0.0000", "0.0000 0.0000 12.3240"], "atoms_Å": ["Mo 0.0000 1.8296 3.0810", "Mo 1.5845 0.9148 9.2430", "S 0.0000 1.8296 7.6898", "S 1.5845 0.9148 4.6342", "S 1.5845 0.9148 1.5278", "S 0.0000 1.8296 10.7962"], "static_permittivity_in_r2SCAN_xx_yy_zz": [14.9, 14.9, 6.0], "supercells": {"small": {"atoms": 72, "nearest_image_Å": 11}, "main": {"atoms": 120, "nearest_image_Å": 12.7, "matrix": [[4, 0, 0], [0, -1, -1], [3, 5, 0]], "k_point": [0.23, 0.27, 0.25]}, "large": {"atoms": 240, "nearest_image_Å": 17.6}}}, "notes_on_the_results": {"notes_with_values_in_HSE06_unless_they_name_another_method": ["O_S–v_Mo(0) has another spin within 0.1 eV, so its spin is undecided.", "O_S–v_Mo(-3) moves, in r²SCAN, by -0.21 eV in the large cell, so its energy isn't converged with the size.", "O_S–v_Mo(-3) fits a point charge poorly, so its correction may be off by 0.2 eV, by a rough estimate.", "v_Mo(0) has another spin within 0.1 eV, so its spin is undecided.", "v_Mo(-2) has another spin within 0.1 eV, so its spin is undecided.", "v_Mo(-3) fits a point charge poorly, so its correction may be off by 0.2 eV, by a rough estimate."]}, "run_times": ["search of many r²SCAN relaxations, four at a time, in the small cell, 11 runs (71 to 72 atoms): 846 to 2,690 s each on 16 vCPUs (AMD EPYC).", "r²SCAN relaxation, in the main cell, 43 runs: 52 to 245 s each on 8 vCPUs (AMD EPYC, Intel Xeon).", "HSE06 band edges, in the primitive cell (6 atoms): 14 s on 32 vCPUs (AMD EPYC).", "r²SCAN band edges, in the primitive cell, 2 runs (6 atoms): 10 s each on 32 vCPUs (AMD EPYC).", "HSE06 relaxation, in the main cell, 22 runs: 6 to 41 s each on one H100.", "r²SCAN relaxation, in the large cell: 50 s on 32 vCPUs (AMD EPYC).", "r²SCAN relaxation, in the large cell, 4 runs: 6 to 9 s each on one H100."]}